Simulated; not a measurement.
{"formula": "MgCr2SnSe6", "space_group": "R3", "property": "magnetic ground state among collinear orders", "method": {"name": "r²SCAN", "program": "dft", "known_error": "On insulators without a U in our tests, it told rightly whether a magnet has a net moment or is an antiferromagnet in 124 of 135, missed measured ordered moments by 0.4 μB on average, and gave an order to 9 of 22 that really have none. Its competing phases and elements may have used any of our builds. Put on one zero, their energies agreed within 0.13 meV per atom in nine of ten, but about one magnetic run in fifty ended in another state."}, "notes": ["The moments are spins alone, and a site's is that within a sphere whose radius is about 0.4 of its atom's shortest bond.", "A label such as Cr1 counts that element's sites, in the structure's order.", "The values with spin–orbit coupling rest on a further run, with no atom moved and the spins started along c. All the others leave it out.", "With spin–orbit coupling a gap in r²SCAN is usually too narrow, so it needn't be nearer the real one than the gap without."], "caution": "Some of these results are doubtful; see the notes after them.", "values": {"magnetic_order": "ferromagnetic", "kind_of_order_is_decided_in_this_method": true, "net_moment_μB_per_formula_unit": 6.0, "magnetisation_T": 0.32, "site_moments_μB": {"Cr1": 2.92, "Cr2": 2.97, "Sn": 0.03, "Se1": -0.08, "Se2": -0.06}, "with_spin_orbit": {"sizes_of_spin_moments_μB": {"Cr": 2.94}, "net_spin_moment_μB_per_formula_unit": 6.0}, "without_it_on_the_same_k_points": {"sizes_of_spin_moments_μB": {"Cr": 2.94}, "net_spin_moment_μB_per_formula_unit": 6.0}, "list_of_orders": [{"order": "parallel spins", "energy_meV_per_magnetic_atom": 0}, {"order": "spins opposed in 1/6 of the Cr1–Cr2 pairs at 4.81 Å and 1/3 of the Cr1–Cr1 pairs at 6.59 Å", "energy_meV_per_magnetic_atom": 6.6}, {"order": "spins opposed in 1/3 of the Cr1–Cr2 pairs at 4.81 Å and 2/3 of the Cr1–Cr1 pairs at 6.59 Å", "energy_meV_per_magnetic_atom": 8.4}, {"order": "spins opposed in all of the Cr1–Cr2 pairs at 4.81 Å and none of the Cr1–Cr1 pairs at 6.59 Å", "energy_meV_per_magnetic_atom": 38}]}, "structure": {"cell": {"a": 6.59, "c": 17.684}, "sites": [["Mg", "3a", 0, 0, 0], ["Cr", "3a", 0, 0, 0.2018], ["Cr", "3a", 0, 0, 0.7013], ["Sn", "3a", 0, 0, 0.5048], ["Se", "9b", 0.0403, 0.3481, 0.2746], ["Se", "9b", 0.0426, 0.6879, 0.7731]], "relaxed_in": "r²SCAN", "starting_structure": "a calculated one from the Alexandria database"}, "ground_state": {"method": "r²SCAN", "program": "dft", "energy_above_hull_meV_per_atom": 82}, "notes_on_the_results": {"notes": ["By their coarse meshes of k-points, the list's energies can be several meV off.", "This is the lowest state found from ten collinear starts. The list's distances and energies, per Cr, are from rougher runs with fewer k-points, on the structure relaxed from parallel spins. With the two compared states relaxed and with the full k-points, the best other state of short period (spins opposed in 1/3 of the Cr1–Cr2 pairs at 4.81 Å and 2/3 of Cr1–Cr1 at 6.59 Å) lies 7.1 meV per Cr higher. An order that turns over less often, as with two layers up and two down, or unevenly, as with one spin in four, lies closer to parallel spins, at +6.6 meV per Cr with the full k-points, but isn't counted as the best other state. The list leaves out further states, from +18.3 up.", "Without a U, the gap in r²SCAN of a compound with moments on an open d shell can be several times too narrow."]}}